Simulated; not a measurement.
{"formula": "Ti4SnSb", "space_group": "I4mm", "property": "magnetic moments under pressure", "method": {"name": "r²SCAN, from cells of slightly less and more volume with the shape and atoms relaxed, at 0 K", "program": "dft", "known_error": "In our tests of r²SCAN on three strongly magnetic metals, the net moment's fall with pressure was within 12% of the measured one in two of them, but three times too small in YFe₂, and in 29 crystals whose d ln m/d ln V was 1 or more, another meta-GGA found no magnetic order in half, and typically differed by a factor of two in the rest."}, "notes": ["The values leave out spin–orbit coupling.", "The remaining notes are on the crystal's structure and ground state.", "r²SCAN can give a metal moments that are too large, or that the real one lacks, and can choose the wrong order."], "caution": "Some of these results are doubtful; see the notes after them.", "values": {"log_moment_slope_with_log_volume": 3.06, "hydrostatic_bulk_modulus_GPa": 109}, "structure": {"cell": {"a": 3.923, "c": 14.84}, "sites": [["Ti", "2a", 0, 0, 0], ["Ti", "2a", 0, 0, 0.3418], ["Ti", "4b", 0, 0.5, 0.1702], ["Sn", "2a", 0, 0, 0.8122], ["Sb", "2a", 0, 0, 0.5296]], "relaxed_in": "r²SCAN", "starting_structure": "a calculated one, made by putting other elements into a structure from the Materials Project or the Crystallography Open Database and relaxing it with the learned potential PET-OMat"}, "ground_state": {"method": "r²SCAN", "program": "dft", "energy_above_hull_meV_per_atom": 21, "magnetic_order": "antiferromagnetic"}, "notes_on_the_results": {"notes": ["With 2% less and more volume (steps of 0.02 in ln V), and the shape and atoms relaxed, in the same magnetic order, the pressure changes by +2.27 and −2.07 GPa, which is a bulk modulus of 109 GPa. Each 1% of volume changes a by 0.41% and c by 0.18%.", "The integral of the spin density's size, which is 0.36 μB per atom, changes by −5.65% when squeezed and by +6.58% when stretched, so d ln m/d ln V is 3.06.", "Its elastic constants didn't settle whether the structure is mechanically stable, and these results are for it with its symmetry kept.", "The remaining notes are on the crystal's structure and ground state.", "In its magnetic order, a distortion shifts atoms by up to 0.03 Å, which is averaged out in the structure that is given."]}, "run_times": {"this_property": ["r²SCAN relaxation in a fixed cell, 7 runs (24 atoms, 245 k-points, spin-polarised): from 4.4 min (3 steps) to 9.1 min (5 steps) on 16 vCPUs (AMD EPYC), summing to 44 min."]}}